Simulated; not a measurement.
{"formula": "Nb4AuC2", "space_group": "Cmcm", "property": "relaxed structure and formation energy", "method": {"name": "r²SCAN", "program": "our DFT code", "known_error": "On alloys and other crystals with few anions or none in our tests, it missed measured formation enthalpies by 0.05 eV per atom and volumes by 1.5% on average. Its competing phases and elements may have used any of our builds. Put on one zero, their energies agreed within 0.13 meV per atom in nine of ten, but about one magnetic run in fifty ended in another state."}, "notes": ["A learned potential took the relaxation's first steps, and DFT finished it. No distortion of lower symmetry was looked for, except any that an order of spins or orbitals brings, so the crystal may be unstable against one.", "The values with spin–orbit coupling rest on a further run, with no atom moved. All the others leave it out. In our tests on six compounds, our DFT code and VASP differed by 0.01 eV per atom on average in the coupling's effect on the formation energy.", "The hull is built from a list of measured and predicted phases of these elements, in the same method. Most of those were relaxed by a learned potential and then loosely by DFT, which in a few left the potential's cell as it was.", "In our tests the cohesive energies of 22 transition metals missed by 0.4 eV per atom on average, and a compound carries its elements' errors in proportion.", "The states at the Fermi level are averaged over about 0.1 eV.", "A label such as Nb1 counts that element's sites, in the structure's order.", "The formation energy is relative to bcc Nb, fcc Au and graphite.", "Our list of phases has no other structure of this formula, so none was compared."], "values": {"formation_energy_eV_per_atom": -0.491, "energy_above_hull_meV_per_atom": 31, "cohesive_energy_eV_per_atom": 6.83, "band_gap_eV": 0.0, "states_at_fermi_level_per_eV_per_atom": 0.41, "unenhanced_sommerfeld_coefficient_mJ_per_K2_per_mol_of_atoms": 0.97, "density_g_per_cm3": 9.7, "volume_Å3_per_atom": 14.49, "magnetic_order": "none", "formation_energy_with_spin_orbit_eV_per_atom": -0.506, "band_gap_with_spin_orbit_eV": 0.0, "states_at_fermi_level_with_spin_orbit_per_eV_per_atom": 0.42, "dimensions_of_bonding": 3, "is_polar": false, "nearest_neighbours_Å": {"Nb–C": 2.17, "Nb–Au": 2.71}, "neighbours": {"Nb1": "4 C at 2.29 Å, 12 Nb at 2.99 to 3.42 Å and 2 Au at 3.08 Å", "Nb2": "2 C at 2.21 Å (155° apart), 3 Au (2 at 2.71 and 1 at 3.27 Å) and 10 Nb (4 at 2.97, 2 at 3.29 and 4 at 3.42 Å)", "Nb3": "3 C (2 at 2.17 and 1 at 2.21 Å), 2 Au at 2.77 Å and 10 Nb at 2.84 to 3.37 Å", "Au": "9 Nb at 2.71 to 3.27 Å", "C": "6 Nb (2 at 2.17, 2 at 2.21 and 2 at 2.29 Å) [CNb₆ octahedron, angles 81 to 99°]"}, "shortest_distances_of_other_pairs_Å": {"Au–Au": 3.29}, "lowest_mixture_of_other_formulas": [{"formula": "Nb2AuC", "space_group": "P6_3/mmc", "share_of_atoms": 0.571, "formation_energy_eV_per_atom": -0.472, "structure_is_from": "our own calculations"}, {"formula": "Nb2C", "space_group": "Pnma", "share_of_atoms": 0.429, "formation_energy_eV_per_atom": -0.591, "structure_is_from": "the Materials Project"}], "energy_above_that_mixture_meV_per_atom": 31}, "structure": {"cell": {"a": 3.29, "b": 10.858, "c": 11.361}, "sites": [["Nb", "4a", 0, 0, 0], ["Nb", "4c", 0, 0.4118, 0.25], ["Nb", "8f", 0, 0.2544, 0.6018], ["Au", "4c", 0, 0.1103, 0.25], ["C", "8f", 0, 0.3681, 0.0601]], "relaxed_in": "r²SCAN", "before_relaxation": {"source": "a calculated one from the Alexandria database", "space_group": "Cmcm", "cell": {"a": 3.303, "b": 10.923, "c": 11.461}, "sites": [["Nb", "4a", 0, 0, 0], ["Nb", "4c", 0, 0.4107, 0.25], ["Nb", "8f", 0, 0.2549, 0.6016], ["Au", "4c", 0, 0.1102, 0.25], ["C", "8f", 0, 0.3681, 0.0602]]}}, "notes_on_the_results": {"notes": ["Through its 4 C, Nb1 shares edges with 4 Nb, and corners with 12 Nb (Nb–C–Nb 96 to 175°). Through its 2 C, Nb2 shares corners with 10 Nb (Nb–C–Nb 85 to 159°). Through its 3 C, Nb3 shares edges with 3 Nb, and corners with 9 Nb (Nb–C–Nb 85 to 175°). That count leaves out Au.", "No lower state came from starting with parallel spins."]}, "run_times": {"relaxation_and_ground_state": ["The learned potential PET-MAD, first guess at the structure, which DFT may not use (14 atoms): 13 s on 4 vCPUs (Intel Xeon).", "Our DFT code, r²SCAN single point, 2 runs (14 atoms): 15 s (48 k-points, spin-polarised) and 15 s (225 k-points, light settings) on 4 vCPUs (Intel Xeon).", "Our DFT code, r²SCAN single point, 3 runs (14 atoms): from 7 s (225 k-points, spin-polarised, light settings) to 9 s (450 k-points) on 16 vCPUs, summing to 24 s.", "Our DFT code, r²SCAN relaxation (14 atoms, 192 k-points, 5 steps): 9 s on 16 vCPUs (AMD EPYC).", "Our DFT code, r²SCAN single point with band energies (14 atoms, 240 k-points, bands at 206 k-points): 14 s on 16 vCPUs (AMD EPYC).", "Our DFT code, r²SCAN single point with density of states (14 atoms, 96 k-points, 768-point k-mesh for the density of states): 17 s on 16 vCPUs (Intel Xeon).", "Our DFT code, r²SCAN+SOC single point with density of states (14 atoms, 96 k-points, 768-point k-mesh for the density of states): 29 s on 16 vCPUs (AMD EPYC).", "Together these used 28 vCPU-minutes."]}}